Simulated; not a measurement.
{"formula": "Ba3Au4Sn4", "space_group": "Immm", "property": "Mössbauer parameters", "of": {"nucleus": "197Au"}, "method": {"name": "r²SCAN", "program": "dft", "known_error": "Those of linear gold(I) were 11 to 38% too small, and those of square-planar gold(III) up to 1.9 mm/s off, most of all where the measured one is near zero."}, "notes": ["Spin–orbit coupling is left out, which can move the gradients at and beside Au and Sn. In our tests it moved some heavy elements' by next to nothing, and Bi's in Bi₂Se₃ by over half.", "The line was fitted to shifts from −1.47 to +2.45 mm/s, so one outside that range may be further off."], "values": {"sites": {"Au1": {"isomer_shift_mm_per_s": null, "quadrupole_splitting_mm_per_s": 3.81, "Vzz_1e21_V_per_m2": 35.3, "asymmetry": 0.32, "Vzz_axis": "along a"}, "Au2": {"isomer_shift_mm_per_s": null, "quadrupole_splitting_mm_per_s": -0.55, "Vzz_1e21_V_per_m2": -5.04, "asymmetry": 0.39, "Vzz_axis": "along c (towards a neighbouring Sn)"}}}, "structure": {"cell": {"a": 4.784, "b": 4.784, "c": 28.102}, "sites": [["Ba", "2a", 0, 0, 0], ["Ba", "4j", 0.5, 0, 0.3526], ["Au", "4i", 0, 0, 0.4497], ["Au", "4j", 0.5, 0, 0.1954], ["Sn", "4i", 0, 0, 0.2503], ["Sn", "4j", 0.5, 0, 0.0974]], "relaxed_in": "r²SCAN", "starting_structure": "a calculated one from the Alexandria database"}, "ground_state": {"method": "r²SCAN", "program": "dft", "energy_above_hull_meV_per_atom": 35, "magnetic_order": "none"}, "notes_on_the_results": {"notes": ["The parameters are for atoms at rest. Velocities are for the γ ray of 77.3 keV. The splitting has the sign of eQVzz, for the ground level's tabulated quadrupole moment Q of +547 mb (Stone, IAEA, INDC(NDS)-0833, 2021). A site's number counts its element's sites in the structure's order.", "At Au1 the isomer shift comes out as +4.27 mm/s.", "At Au2 the isomer shift comes out as +3.47 mm/s.", "By Löwdin's projections in the DFT code, Au1's d orbitals hold 9.69 electrons, and dxy + dx²−y² − (dxz + dyz)/2 − dz² is −0.05, with z along the axis of Vzz; Au2's d orbitals hold 9.61 electrons, and dxy + dx²−y² − (dxz + dyz)/2 − dz² is 0.00, with z along the axis of Vzz. These counts move charge from anions to cations, so they compare only between sites with like neighbours, and to about 0.03 electron. A positive imbalance makes Vzz more positive, but uneven p orbitals, which aren't counted, often outweigh it.", "The isomer shift is against a source in Pt, from the density at the nucleus by a straight line that is fitted to the measured shifts of 12 sites. It misses those by nearly a fifth of their range, so the shift isn't given as a value."]}, "run_times": {"this_property": ["r²SCAN single point with electric field gradients (11 atoms, 675 k-points): 1.8 min on 4 vCPUs (Intel Xeon).", "r²SCAN single point with electric field gradients on a coarser k-mesh as a check (11 atoms, 288 k-points): 76 s on 4 vCPUs (Intel Xeon).", "r²SCAN single point (11 atoms, 288 k-points): 53 s on 4 vCPUs (AMD EPYC).", "Together these used 16 vCPU-minutes."]}}